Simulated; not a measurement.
{"formula": "C12H10ClIN2", "space_group": "P-1", "property": "band gap", "method": {"name": "HSE06, without phonons or spin–orbit coupling, but for the values that name the coupling", "program": "dft", "known_error": ""}, "notes": ["The change that spin–orbit coupling makes to the gap is from HSE06 made self-consistent with it.", "Coordinates of k are in the reciprocal axes of the conventional cell."], "structure": {"cell": {"a": 6.307, "b": 7.085, "c": 14.034, "alpha": 76.34, "beta": 80.08, "gamma": 80.05}, "sites": [["C", "2i", 0.0155, 0.2227, 0.028], ["C", "2i", 0.105, 0.3596, 0.1536], ["C", "2i", 0.1303, 0.4437, 0.7016], ["C", "2i", 0.1475, 0.1666, 0.6261], ["C", "2i", 0.162, 0.3046, 0.0638], ["C", "2i", 0.1792, 0.3618, 0.6141], ["C", "2i", 0.1852, 0.806, 0.916], ["C", "2i", 0.1917, 0.0757, 0.5466], ["C", "2i", 0.2354, 0.7523, 0.8257], ["C", "2i", 0.2533, 0.467, 0.52], ["C", "2i", 0.2666, 0.1826, 0.4541], ["C", "2i", 0.298, 0.3779, 0.4396], ["H", "2i", 0.0583, 0.1816, 0.9568], ["H", "2i", 0.0703, 0.3461, 0.7699], ["H", "2i", 0.0847, 0.0876, 0.6987], ["H", "2i", 0.1694, 0.9239, 0.5566], ["H", "2i", 0.2089, 0.428, 0.1853], ["H", "2i", 0.2747, 0.6193, 0.5094], ["H", "2i", 0.32, 0.3263, 0.0215], ["H", "2i", 0.3036, 0.87, 0.9414], ["H", "2i", 0.3546, 0.4596, 0.3665], ["H", "2i", 0.3851, 0.7716, 0.7761], ["N", "2i", 0.0914, 0.6695, 0.7937], ["N", "2i", 0.1524, 0.6217, 0.7004], ["I", "2i", 0.4208, 0.7691, 0.1669], ["Cl", "2i", 0.3181, 0.0667, 0.3549]], "relaxed_in": "r²SCAN+rVV10", "starting_structure": "a measured one from the Crystallography Open Database"}, "values": {"band_gap_eV": 2.52, "gap_type": "indirect, but nearly direct", "valence_top_at": "zone-boundary point k = (0, 0, 0.5)", "conduction_bottom_at": "zone-boundary point k = (0.5, 0, 0)", "least_direct_gap_eV": 2.54, "least_direct_gap_at": "zone-boundary point k = (0, 0, 0.5)", "band_gap_with_spin_orbit_eV": 2.28, "gap_type_with_spin_orbit": "direct, or nearly so", "least_direct_gap_with_spin_orbit_eV": 2.28}, "ground_state": {"method": "r²SCAN+rVV10", "program": "dft", "energy_above_hull_meV_per_atom": 322, "band_gap_eV": 1.85, "band_gap_with_spin_orbit_eV": 1.64, "magnetic_order": "none"}, "notes_on_the_results": {"notes": ["The remaining notes are on the crystal's structure and ground state.", "Its volume ends 6% smaller than in the measured structure from which it began. The calculation leaves out thermal and zero-point expansion."]}, "run_times": {"this_property": ["HSE06 single point with band energies (52 atoms, 18 k-points, bands at 8 k-points): 35 s on 32 vCPUs (Intel Xeon).", "HSE06 single point with band energies (52 atoms, 9 k-points, bands at 3 k-points): 24 s on 16 vCPUs (Intel Xeon).", "HSE06+SOC single point with band energies (52 atoms, 9 k-points, bands at 3 k-points): 2.3 min on 32 vCPUs (Intel Xeon).", "Together these used 99 vCPU-minutes."]}}